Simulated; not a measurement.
{"formula": "LiAcPd2Ge", "space_group": "I-4m2", "property": "relaxed structure and formation energy", "method": {"name": "r²SCAN", "program": "dft", "known_error": "On alloys and other crystals with few anions or none in our tests, it missed measured formation enthalpies by 0.05 eV per atom and volumes by 1.5% on average."}, "notes": ["A learned potential took the relaxation's first steps, and DFT finished it. No distortion of lower symmetry was looked for, except any that an order of spins or orbitals brings, so the crystal may be unstable against one.", "The values with spin–orbit coupling rest on a further run, with no atom moved. All the others leave it out.", "The hull is built from a list of measured and predicted phases of these elements, in the same method. Most of those were relaxed by a learned potential and then loosely by DFT, which in a few left the potential's cell as it was.", "In our tests the cohesive energies of 22 transition metals missed by 0.4 eV per atom on average, and a compound carries its elements' errors in proportion.", "The states at the Fermi level are averaged over about 0.1 eV.", "Our list of phases has no other structure of this formula, so none was compared.", "Actinium has no stable isotope, so this crystal is radioactive."], "structure": {"cell": {"a": 4.286, "c": 10.949}, "sites": [["Li", "2a", 0, 0, 0], ["Ac", "2c", 0, 0.5, 0.25], ["Pd", "4f", 0, 0.5, 0.6245], ["Ge", "2b", 0, 0, 0.5]], "relaxed_in": "r²SCAN", "before_relaxation": {"source": "a calculated one from the Alexandria database", "space_group": "I-4m2", "cell": {"a": 4.276, "c": 11.178}, "sites": [["Li", "2a", 0, 0, 0], ["Ac", "2c", 0, 0.5, 0.25], ["Pd", "4f", 0, 0.5, 0.6264], ["Ge", "2b", 0, 0, 0.5]]}}, "values": {"formation_energy_eV_per_atom": -0.743, "energy_above_hull_meV_per_atom": 18, "cohesive_energy_eV_per_atom": 4.18, "band_gap_eV": 0.0, "states_at_fermi_level_per_eV_per_atom": 0.55, "unenhanced_sommerfeld_coefficient_mJ_per_K2_per_mol_of_atoms": 1.29, "density_g_per_cm3": 8.58, "volume_Å3_per_atom": 20.11, "magnetic_order": "none", "formation_energy_with_spin_orbit_eV_per_atom": -0.742, "band_gap_with_spin_orbit_eV": 0.0, "states_at_fermi_level_with_spin_orbit_per_eV_per_atom": 0.55, "dimensions_of_bonding": 3, "is_polar": false, "nearest_neighbours_Å": {"Li–Pd": 2.54, "Pd–Ge": 2.54, "Ac–Pd": 3.33}, "neighbours": {"Li": "4 Pd at 2.54 Å, 4 Ge at 3.03 Å and 4 Ac at 3.48 Å", "Ac": "8 Pd at 3.33 Å, 4 Li at 3.48 Å and 4 Ge at 3.48 Å", "Pd": "2 Li at 2.54 Å, 2 Ge at 2.54 Å, 1 Pd at 2.75 Å and 4 Ac at 3.33 Å", "Ge": "4 Pd at 2.54 Å, 4 Li at 3.03 Å and 4 Ac at 3.48 Å [distorted cuboctahedron]"}, "lowest_mixture_of_other_formulas": [{"formula": "AcPdGe", "space_group": "P6_3/mmc", "share_of_atoms": 0.4, "formation_energy_eV_per_atom": -0.963, "structure_is_by_analogy": true}, {"formula": "Li3Pd2Ge", "space_group": "I4_1/amd", "share_of_atoms": 0.286, "formation_energy_eV_per_atom": -0.52, "structure_is_from": "Alexandria"}, {"formula": "Ac7Pd16", "space_group": "I-42m", "share_of_atoms": 0.219, "formation_energy_eV_per_atom": -0.826, "structure_is_by_analogy": true}, {"formula": "Li3PdGe", "space_group": "R3m", "share_of_atoms": 0.095, "formation_energy_eV_per_atom": -0.488, "structure_is_from": "our own calculations"}], "energy_above_that_mixture_meV_per_atom": 18}, "notes_on_the_results": {"notes": ["The formation energy is relative to bcc Li, fcc Ac, fcc Pd (ferromagnetic in r²SCAN, unlike the real metal; the moments lower that metal by about 10 meV per Pd atom) and diamond Ge.", "No lower state came from starting with parallel spins."]}, "run_times": {"relaxation_and_ground_state": ["The learned potential PET-MAD, first guess at the structure, which DFT may not use (5 atoms): 16 s on 4 vCPUs (AMD EPYC).", "r²SCAN single point, 5 runs (5 atoms): from 13 s (400 k-points, light settings) to 53 s (400 k-points, spin-polarised, light settings) on 4 vCPUs (Intel Xeon), summing to 2.4 min.", "r²SCAN relaxation (5 atoms, 400 k-points, 7 steps): 98 s on 4 vCPUs (Intel Xeon).", "r²SCAN single point with band energies (5 atoms, 512 k-points, bands at 199 k-points): 40 s on 4 vCPUs (Intel Xeon).", "r²SCAN single point with density of states (5 atoms, 243 k-points, 1,944-point k-mesh for the density of states): 33 s on 4 vCPUs (Intel Xeon).", "r²SCAN+SOC single point with density of states (5 atoms, 243 k-points, 1,944-point k-mesh for the density of states): 55 s on 16 vCPUs (Intel Xeon).", "Together these used 37 vCPU-minutes."]}}